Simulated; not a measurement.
{"formula": "Sn4PSe3", "space_group": "P2/c", "property": "orbital make-up of the electronic states", "method": {"name": "r²SCAN+rVV10, with Löwdin's projections of the states", "program": "our DFT code", "known_error": "In our tests on 61 crystals, our DFT code and VASP agreed within 0.05 eV on a centre and 1 point on a share nine times in ten, but another choice of orbitals often changes a share by 10 to 60% of itself, and typically moves a centre by 0.1 eV, or by 0.3 for an early metal's d and 0.7 for a metal's p."}, "notes": ["Our DFT code projects the states on free atoms' orbitals, made orthogonal by Löwdin's method, and our own script averages over energy, so counts and shares are approximate.", "A shell's centre is the mean energy of the middle 80% of its filled states, over all its element's atoms, and its marks are the means around their 10% and 90% points. Its count includes its share of the bonds, so a formally empty shell has one too.", "Energies are from the Fermi level, and states are counted down to −17 eV. A shell may have gaps between its marks, so its centre is a mean and needn't be a level. Weight in a distant band can pull a mark far out, and the centre too.", "Densities of states are of both spins, and are converged to about 5%, except beside narrow peaks and in dips. Those at the Fermi level are averaged over about 0.1 eV, so beside a steep edge they take in its tail.", "The rest of the states lies in shells that aren't named, such as most elements' outer s, or in no orbital, as between the atoms.", "These states are calculated without spin–orbit coupling, which would split Se 4p and Sn 5p."], "values": {"filled_shells": {"Sn 5s": {"electrons_per_atom": 1.8, "centre_eV": -6.13, "lower_mark_eV": -9.7, "upper_mark_eV": -0.8}, "Sn 5p": {"electrons_per_atom": 1.9, "centre_eV": null, "lower_mark_eV": null, "upper_mark_eV": -1.0}, "P 3p": {"electrons_per_atom": 3.7, "centre_eV": -3.3, "lower_mark_eV": -7.5, "upper_mark_eV": -0.7}, "Se 4p": {"electrons_per_atom": 4.5, "centre_eV": -3.44, "lower_mark_eV": -6.9, "upper_mark_eV": -1.2}}, "states_at_the_fermi_level_per_eV_per_atom": 0.34, "mean_states_per_eV_per_atom_in_ranges_from_the_fermi_level": {"−1.5 to 0 eV": 0.4, "−0.3 to 0 eV": 0.4, "0 to 0.3 eV": 0.29, "0 to 1.5 eV": 0.19}, "shares_at_the_fermi_level_percent": {"Se 4p": 29, "Sn 5s": 25, "Sn 5p": 25, "P 3p": 15, "the rest": 6}, "states_at_the_fermi_level_per_eV_per_atom_of_its_element": {"Sn 5s": 0.17, "Sn 5p": 0.17, "P 3p": 0.4, "Se 4p": 0.27}}, "structure": {"cell": {"a": 7.196, "b": 8.318, "c": 7.144, "beta": 109.7}, "sites": [["Sn", "4g", 0.2311, 0.1152, 0.004], ["Sn", "4g", 0.2464, 0.3644, 0.4888], ["P", "2e", 0, 0.1235, 0.25], ["Se", "2e", 0, 0.6259, 0.25], ["Se", "2f", 0.5, 0.375, 0.25], ["Se", "2f", 0.5, 0.8753, 0.25]], "relaxed_in": "r²SCAN+rVV10", "starting_structure": "a calculated one from the Alexandria database"}, "ground_state": {"method": "r²SCAN+rVV10", "program": "our DFT code", "energy_above_hull_meV_per_atom": 63, "magnetic_order": "none"}, "notes_on_the_results": {"notes": ["Part of Sn 5p lies far down, among the s bands, which pull its lower mark down to −12.7 eV, and can pull its centre too, which comes out at −4.46 eV, so neither is given as a value.", "Within 1.5 eV of the Fermi level the density of states, per eV and atom and averaged over about 0.1 eV, is highest (0.53) at the upper end of that range. Within 1.5 eV of the Fermi level it is lowest (0.010) at +0.70 eV."]}, "run_times": {"this_property": ["Our DFT code, r²SCAN+rVV10 single point with density of states (16 atoms, 180 k-points, 800-point k-mesh for the density of states): 2.3 min on 16 vCPUs (Intel Xeon)."]}}